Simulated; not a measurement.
{"formula": "CaGa2As2", "space_group": "P6_3/mmc", "property": "point defect", "of": {"defect": "C on As's site"}, "method": {"name": "r²SCAN supercell at one k-point, searched from several starting structures in PBEsol, corrected for its size, and set against HSE06's band edges", "program": "VASP 6.6.1, with our DFT code for the band edges and the permittivity, and pydefect 0.10.1 for the correction", "known_error": "Twenty-four acceptors' levels were 0.26 eV from measured ones on average, and mostly too deep; formation energies were 0.5 eV off for Schottky and Frenkel pairs, nearly all in halides, and a like calculation of neutral oxygen vacancies was 0.8 eV off."}, "notes": ["Only the nearest neighbours are listed, so longer bonds may be left out."], "caution": "Some of these results are doubtful; see the notes after them.", "structure": {"cell": {"a": 3.975, "c": 16.729}, "sites": [["Ca", "2a", 0, 0, 0], ["Ga", "4f", "1/3", "2/3", 0.1769], ["As", "4f", "1/3", "2/3", 0.6153]], "relaxed_in": "r²SCAN", "starting_structure": "a guess, made by putting other elements into another crystal's structure, and relaxing or resizing it with learned potentials"}, "values": {"host_band_gap_eV": 0.48, "stable_charges": [0, -1], "transition_levels": [{"charges": "0/-1", "above_valence_band_eV": 0.01, "below_conduction_band_eV": 0.47, "kind": "shallow acceptor"}], "formation_energy_with_fermi_level_at_valence_band_top_eV": {"0": 1.39, "-1": 1.39}, "formation_energy_with_fermi_level_in_mid_gap_eV": 1.15, "growth_for_these_energies": {"favours_the_defect": "most", "chemical_potentials_from_elements_at_0_K_eV": {"C": 0.0, "As": -0.95}, "in_equilibrium_with": ["elemental C", "solid CaGaAs (structure by analogy)", "solid CaGa₄ from the Materials Project"]}}, "ground_state": {"method": "r²SCAN", "program": "our DFT code", "energy_above_hull_meV_per_atom": 0, "magnetic_order": "none"}, "notes_on_the_results": {"notes": ["Charges from +1 to −1 were calculated, in a supercell of 70 atoms whose images lie 10.5 Å apart. There, at one mean-value k-point, away from Γ, VASP relaxed ten defect structures with PBEsol, and then, with r²SCAN, the best at each charge that the defect held. A relaxation stops, often at its first step in the second functional, once it is predicted to gain under 4 meV more in the first or 8 meV in the second, and that gain is counted. One that runs out of steps may have up to 50 meV left. The size correction (after Kumagai and Oba) uses a static permittivity of 16 to 20 by axis, from our DFT code's perturbation theory with r²SCAN. That functional gives this crystal a direct gap of only 0.44 eV, so the permittivity is a rough one, from a coarse k-mesh that avoids the points of high symmetry.", "Aligned by the mean electrostatic potential, HSE06's valence-band top lies 0.09 eV below r²SCAN's, and its conduction-band bottom 0.14 eV above r²SCAN's, whose gap is 0.25 eV with the supercell's settings. Unless it is said below, a deep level stays put while those edges move, so its depth changes by that edge's shift.", "The level (0/−1) is shallow: no deeper state of its hole was found by a search that began in PBEsol, and a hydrogen-like model with a calculated band mass of 0.15 free-electron masses binds it by under 0.01 eV.", "At a charge of −1, it has 3 Ga at 2.12 Å and 3 Ca at 2.71 Å, where As had 3 Ga at 2.52 Å and 3 Ca at 3.00 Å.", "With the Fermi level at the valence-band top, the formation energy is 5.14 eV at a charge of +1. By these runs that charge is never stable, and in a larger cell the defect may not keep it.", "The remaining notes are on the crystal's structure and ground state.", "In r²SCAN, a gap as narrow as this crystal's is often half the real one, or less."]}, "run_times": {"this_property": ["Our DFT code, r²SCAN single point (10 atoms, 72 k-points): 11 s on 4 vCPUs (Intel Xeon).", "Our DFT code, HSE06 single point with band energies, 2 runs (10 atoms, 98 k-points): 47 s (bands at 1 k-point) and 58 s (bands at 3 k-points) on 16 vCPUs (AMD EPYC).", "Our DFT code, r²SCAN single point with band energies (10 atoms, 128 k-points, bands at 4 k-points): 11 s on 4 vCPUs (Intel Xeon).", "Our DFT code, r²SCAN DFPT permittivity and Born charges with their ground state (10 atoms, 72 k-points): 87 s on 16 vCPUs (AMD EPYC).", "Our DFT code, r²SCAN DFPT Γ-point phonons with their ground state (10 atoms, 72 k-points): 12 min on 16 vCPUs (Intel Xeon).", "pydefect, finite-size charge corrections, 9 runs: 2 to 3 s each on 4 vCPUs, summing to 20 s.", "Its runs, timed or not, include those on the perfect crystal, and any on an element, but not those behind its hull of competing phases."]}}